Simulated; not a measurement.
{"formula": "V2(PO4)(P2O7)", "space_group": "P-1", "property": "electric field gradients and quadrupole couplings", "method": {"name": "r²SCAN+U (U = 1 eV on V)", "program": "dft", "known_error": "In our tests on 74 crystals, none a known magnet or with a U, 83 quadrupole couplings lay typically 10% from the measured ones, but small ones can be far off, and in four salts with nearly degenerate d orbitals Fe's Mössbauer splittings were mostly 1.6 to 3 times too large."}, "notes": ["The gradients are for atoms at rest. Vzz is the tensor's principal value of largest size. A coupling is the size of eQVzz/h, for the isotope's tabulated quadrupole moment Q (Stone, IAEA, INDC(NDS)-0833, 2021). A site's number counts its element's sites in the structure's order.", "The gradients are those of the magnetic state, whose order, uneven filling of the orbitals or slight distortion can give a site a gradient or an asymmetry that the structure's symmetry forbids. Where it makes a site's atoms differ, the largest is given. An NQR line leaves out the hyperfine field of that order, which would split it.", "The remaining notes are on the crystal's structure and ground state.", "In our tests on oxides, the gap in r²SCAN with a U missed measured ones by 0.5 eV on average, and was about as often too wide as too narrow.", "r²SCAN+U can choose the wrong magnetic order, or give one to a crystal that really has none.", "With a U, an order of the d orbitals can distort a crystal far more than it really does."], "caution": "Some of these results are doubtful; see the notes after them.", "values": {"sites": {"V1": {"Vzz_1e21_V_per_m2": 3.93, "asymmetry": 0.2, "Vzz_axis": "at 18° to its shortest bond (to O)", "isotope": "51V", "quadrupole_coupling_size_MHz": 4.94, "highest_NQR_line_MHz": 1.05}, "V2": {"Vzz_1e21_V_per_m2": -7.55, "asymmetry": 0.45, "Vzz_axis": "towards a neighbouring O", "isotope": "51V", "quadrupole_coupling_size_MHz": 9.49, "highest_NQR_line_MHz": 1.99}, "P1": {"Vzz_1e21_V_per_m2": 3.53, "asymmetry": 0.23}, "P2": {"Vzz_1e21_V_per_m2": 5.91, "asymmetry": 0.86}, "P3": {"Vzz_1e21_V_per_m2": 4.81, "asymmetry": 0.19}, "O1": {"Vzz_1e21_V_per_m2": 8.82, "asymmetry": 0.11, "isotope": "17O", "quadrupole_coupling_size_MHz": 5.46, "highest_NQR_line_MHz": 1.63}, "O2": {"Vzz_1e21_V_per_m2": 10.3, "asymmetry": 0.28, "isotope": "17O", "quadrupole_coupling_size_MHz": 6.41, "highest_NQR_line_MHz": 1.89}, "O3": {"Vzz_1e21_V_per_m2": 9.81, "asymmetry": 0.26, "isotope": "17O", "quadrupole_coupling_size_MHz": 6.08, "highest_NQR_line_MHz": 1.8}, "O4": {"Vzz_1e21_V_per_m2": 9.31, "asymmetry": 0.85, "isotope": "17O", "quadrupole_coupling_size_MHz": 5.76, "highest_NQR_line_MHz": 1.56}, "O5": {"Vzz_1e21_V_per_m2": 9.51, "asymmetry": 0.17, "isotope": "17O", "quadrupole_coupling_size_MHz": 5.88, "highest_NQR_line_MHz": 1.76}, "O6": {"Vzz_1e21_V_per_m2": 9.75, "asymmetry": 0.2, "isotope": "17O", "quadrupole_coupling_size_MHz": 6.03, "highest_NQR_line_MHz": 1.8}, "O7": {"Vzz_1e21_V_per_m2": 9.08, "asymmetry": 0.3, "isotope": "17O", "quadrupole_coupling_size_MHz": 5.62, "highest_NQR_line_MHz": 1.66}, "O8": {"Vzz_1e21_V_per_m2": 9.65, "asymmetry": 0.27, "isotope": "17O", "quadrupole_coupling_size_MHz": 5.98, "highest_NQR_line_MHz": 1.77}, "O9": {"Vzz_1e21_V_per_m2": 9.26, "asymmetry": 0.19, "isotope": "17O", "quadrupole_coupling_size_MHz": 5.73, "highest_NQR_line_MHz": 1.71}, "O10": {"Vzz_1e21_V_per_m2": 9.65, "asymmetry": 0.68, "isotope": "17O", "quadrupole_coupling_size_MHz": 5.98, "highest_NQR_line_MHz": 1.67}, "O11": {"Vzz_1e21_V_per_m2": 13.1, "asymmetry": 0.5, "isotope": "17O", "quadrupole_coupling_size_MHz": 8.09, "highest_NQR_line_MHz": 2.32}}}, "structure": {"cell": {"a": 7.157, "b": 7.18, "c": 8.823, "alpha": 70.61, "beta": 71.27, "gamma": 71.92}, "sites": [["V", "2i", 0.1096, 0.1418, 0.036], ["V", "2i", 0.3679, 0.3871, 0.4585], ["P", "2i", 0.0401, 0.4567, 0.2532], ["P", "2i", 0.3237, 0.9503, 0.7115], ["P", "2i", 0.4578, 0.8336, 0.2093], ["O", "2i", 0.0108, 0.6415, 0.0988], ["O", "2i", 0.0519, 0.2661, 0.2058], ["O", "2i", 0.1399, 0.5172, 0.6029], ["O", "2i", 0.1471, 0.9666, 0.8713], ["O", "2i", 0.2361, 0.4542, 0.2852], ["O", "2i", 0.2555, 0.8973, 0.164], ["O", "2i", 0.2783, 0.125, 0.5677], ["O", "2i", 0.3657, 0.222, 0.9316], ["O", "2i", 0.3808, 0.7432, 0.6829], ["O", "2i", 0.4618, 0.6644, 0.3702], ["O", "2i", 0.4865, 0.0269, 0.2418]], "relaxed_in": "r²SCAN+U (U = 1 eV on V)", "starting_structure": "a calculated one from the Materials Project"}, "ground_state": {"method": "r²SCAN+U", "program": "dft", "energy_above_hull_meV_per_atom": 8, "magnetic_order": "ferromagnetic", "kind_of_order_is_decided_in_this_method": false}, "notes_on_the_results": {"notes": ["By Löwdin's projections, V1's d orbitals hold 3.07 electrons, and dxy + dx²−y² − (dxz + dyz)/2 − dz² is +0.52, with z along the axis of Vzz; V2's d orbitals hold 3.15 electrons, and dxy + dx²−y² − (dxz + dyz)/2 − dz² is −0.67, with z along the axis of Vzz. These counts move charge from anions to cations, so they compare only between sites with like neighbours, and to about 0.03 electron. A positive imbalance makes Vzz more positive, but uneven p orbitals, which aren't counted, often outweigh it.", "Where the asymmetry is near 1, Vzz's sign and axis say little.", "The remaining notes are on the crystal's structure and ground state.", "The crystal's relaxation began in space group C2/c with 32 atoms in the primitive cell, and didn't keep that symmetry.", "The magnetic order is undecided, since an order that lay near or below parallel spins in rougher runs has no final run on this structure.", "The electrons with a U may settle in several states, and this is the lowest that a search found in this cell."]}, "run_times": {"this_property": ["r²SCAN+U single point with electric field gradients (32 atoms, 288 k-points, spin-polarised): 3.8 min on 16 vCPUs (AMD EPYC).", "r²SCAN+U single point (32 atoms, 288 k-points, spin-polarised): 4.8 min on 16 vCPUs (AMD EPYC).", "Together these used 2.3 vCPU-hours."]}}